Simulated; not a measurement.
{"formula": "TiPd5", "space_group": "Cmmm", "property": "relaxed structure and formation energy", "method": {"name": "r²SCAN", "program": "dft", "known_error": "On alloys and other crystals with few anions or none in our tests, it missed measured formation enthalpies by 0.05 eV per atom and volumes by 1.5% on average. Its competing phases and elements may have used one too. Put on one zero, their energies agreed within 0.13 meV per atom in nine of ten, but about one magnetic run in fifty ended in another state."}, "notes": ["A learned potential took the relaxation's first steps, and DFT finished it. No distortion of lower symmetry was looked for, except any that an order of spins or orbitals brings, so the crystal may be unstable against one.", "The hull is built from a list of measured and predicted phases of these elements, in the same method. Most of those were relaxed by a learned potential and then loosely by DFT, which in a few left the potential's cell as it was.", "In our tests the cohesive energies of 22 transition metals missed by 0.4 eV per atom on average, and a compound carries its elements' errors in proportion.", "The states at the Fermi level are averaged over about 0.1 eV.", "A label such as Pd1 counts that element's sites, in the structure's order.", "Our list of phases has no other structure of this formula, so none was compared."], "values": {"formation_energy_eV_per_atom": -0.491, "energy_above_hull_meV_per_atom": 0, "cohesive_energy_eV_per_atom": 4.69, "band_gap_eV": 0.0, "states_at_fermi_level_per_eV_per_atom": 0.47, "unenhanced_sommerfeld_coefficient_mJ_per_K2_per_mol_of_atoms": 1.1, "density_g_per_cm3": 10.81, "volume_Å3_per_atom": 14.84, "magnetic_order": "none", "dimensions_of_bonding": 3, "is_polar": false, "nearest_neighbours_Å": {"Ti–Pd": 2.7, "Pd–Pd": 2.71}, "neighbours": {"Ti": "12 Pd (4 at 2.70, 4 at 2.73 and 4 at 2.78 Å) [cuboctahedron]", "Pd1": "8 Pd (4 at 2.71 and 4 at 2.72 Å) and 4 Ti at 2.78 Å [cuboctahedron]", "Pd2": "2 Ti at 2.70 Å and 10 Pd at 2.71 to 2.84 Å [cuboctahedron]", "Pd3": "10 Pd at 2.72 to 2.82 Å and 2 Ti at 2.73 Å [cuboctahedron]"}, "shortest_distances_of_other_pairs_Å": {"Ti–Ti": 3.91}, "lowest_mixture_of_other_formulas": [{"formula": "TiPd8", "space_group": "I4/mmm", "share_of_atoms": 0.6, "formation_energy_eV_per_atom": -0.357, "structure_is_by_analogy": true}, {"formula": "TiPd3", "space_group": "P6_3/mmc", "share_of_atoms": 0.4, "formation_energy_eV_per_atom": -0.658, "structure_is_from": "the Materials Project"}], "energy_above_that_mixture_meV_per_atom": -14}, "structure": {"cell": {"a": 3.915, "b": 11.542, "c": 3.942}, "sites": [["Ti", "2a", 0, 0, 0], ["Pd", "2c", 0.5, 0, 0.5], ["Pd", "4i", 0, 0.3392, 0], ["Pd", "4j", 0, 0.1639, 0.5]], "relaxed_in": "r²SCAN", "before_relaxation": {"source": "a calculated one, made by putting other elements into a structure from the Materials Project or the Crystallography Open Database and relaxing it with the learned potential PET-OMat", "space_group": "Cmmm", "cell": {"a": 3.962, "b": 11.634, "c": 3.959}, "sites": [["Ti", "2a", 0, 0, 0], ["Pd", "2c", 0.5, 0, 0.5], ["Pd", "4i", 0, 0.339, 0], ["Pd", "4j", 0, 0.164, 0.5]]}}, "notes_on_the_results": {"notes": ["The formation energy is relative to ω-Ti (lower in r²SCAN than its usual form) and fcc Pd (ferromagnetic in r²SCAN, unlike the real metal; the moments lower it by about 10 meV per atom).", "The relaxed crystal is itself among the listed phases, one built by analogy with a form of HfPd₅.", "No lower state came from starting with parallel or opposed spins."]}, "run_times": {"relaxation_and_ground_state": ["The learned potential PET-MAD, first guess at the structure, which DFT may not use (6 atoms): 13 s on 4 vCPUs (AMD EPYC).", "r²SCAN single point, 11 runs: from 5 s (6 atoms, 324 k-points, light settings) to 27 s (12 atoms, 189 k-points, spin-polarised, light settings) on 4 vCPUs (AMD EPYC), summing to 2.4 min.", "r²SCAN single point, 2 runs (12 atoms, spin-polarised, light settings): 11 s (200 k-points) and 16 s (270 k-points) on 16 vCPUs (AMD EPYC).", "r²SCAN relaxation (6 atoms, 400 k-points, 6 steps): 11 s on 4 vCPUs (AMD EPYC).", "r²SCAN single point with band energies (6 atoms, 480 k-points, bands at 375 k-points): 7 s on 16 vCPUs (AMD EPYC).", "Together these used 20 vCPU-minutes."]}}